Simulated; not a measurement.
{"formula": "Y8C3OSe3", "space_group": "R-3m", "property": "optical response and colour of a metal", "method": {"name": "r²SCAN", "program": "dft", "known_error": "In our tests on 21 metals, its reflectance near 633 nm missed the measured one by 4 percentage points in the median, but by 19 to 28 in copper, TiN and AuAl₂, and in an earlier test by 38 in VN."}, "notes": ["The spectrum is that of independent particles, without local fields or spin–orbit coupling. The free electrons' damping isn't calculated, but taken as 0.1 eV. The transitions between bands are smeared by 0.1 eV, and their lifetimes, which would smooth peaks and dips, are left out.", "A reflectance is a flat surface's at normal incidence, and the colour is that of its mirror reflection in daylight. They and ε are means over polarisations. The film is free-standing and has that mean ε, and the sunlight is AM1.5G. The sphere is far smaller than the wavelength, and a value for a range is a mean over photon energy.", "The lowest plasmon is taken as the first energy at which ε₁ rises through zero with an ε₂ under 2, or under 5 if that zero is sharp. The strongest peak of energy loss can lie far higher. Over 8 eV ε₁ often grazes zero, so the plasmon can be many eV wide, and another zero could have counted. Its energy hasn't been tested against measurement."], "structure": {"cell": {"a": 7.426, "c": 19.397}, "sites": [["Y", "6c", 0, 0, 0.2348], ["Y", "18h", 0.1617, 0.8383, 0.0977], ["C", "9d", 0.5, 0, 0.5], ["O", "3b", 0, 0, 0.5], ["Se", "9e", 0.5, 0, 0]], "relaxed_in": "r²SCAN", "starting_structure": "a calculated one from the Alexandria database"}, "values": {"unscreened_plasma_energy_of_free_electrons_eV": 2.73, "least_unscreened_plasma_energy_over_polarisations_eV": 2.07, "polarisation_of_plasmon_and_onset": "across c", "lowest_plasmon_eV": 13.33, "interband_onset_eV": null, "reflectance_percent": {"450 nm": 28, "550 nm": 33, "633 nm": 31, "650 nm": 30}, "permittivity_at_633_nm": {"ε1": 8.6, "ε2": 6.3}, "interband_ε2": {"0.5 eV": 28, "0.75 eV": 14, "1 eV": 4.7, "1.25 eV": 4.4, "1.5 eV": 2.9, "2 eV": 6.8, "3 eV": 6.7, "5 eV": 6.9}, "colour_CIELAB": {"L*": 64, "a*": -3, "b*": 6, "C*": 7}, "sunlight_absorbed_by_an_opaque_piece_percent": 65, "daylight_through_a_10_nm_film_percent": 45, "width_of_hyperbolic_range_eV": 0.0, "absorption_of_a_small_sphere_in_water_um2_per_um3": {"400 to 700 nm": 15, "700 to 1350 nm": 12}, "mean_interband_ε2_from_800_to_2500_nm": 9.3}, "ground_state": {"method": "r²SCAN", "program": "dft", "energy_above_hull_meV_per_atom": 50, "magnetic_order": "none"}, "notes_on_the_results": {"notes": ["The free electrons' plasma energy is 2.73 eV (3.0 across c and 2.1 along c). The plasmon is given for light polarised across c, where the crystal conducts best. That polarisation's ε₁ first rises through zero at 1.35 eV, but with an ε₂ of 3.7 that is too damped to count as a plasmon. With such a loss a zero counts only if its width is under a fifth of its energy, and this one's width is 0.37 eV. The lowest zero that is sharp, or has little loss, is the plasmon at 13.33 eV.", "Up to 8 eV, the mean ε₂ of the transitions between bands has local peaks of 31 at 0.4 eV, 9.6 at 2.2 eV and 7.8 at 5.8 eV. For light polarised across c, the ε₂ of the transitions between bands is already over 1 at 0.3 eV, the lowest energy that is looked at, so no onset is given. A clear window, in which it stays under 1 just above the plasmon, is looked for only where the plasmon lies under 5 eV.", "At 633 nm, depending on the polarisation, it reflects 29% across c and 35% along c, a contrast of 5 points by the unrounded values.", "Between 0.5 and 5 eV, a small sphere of it in water absorbs with its most prominent peak at 1.29 eV, where its cross-section for each volume is 17 μm² per μm³ and ε is −1.0 + 4.7i for the polarisation that absorbs most. By 5 eV that cross-section has risen further, to 31. The sphere's plasmon needs ε₁ near −3.5 and a small ε₂.", "From 1.00 eV to 1.35 eV, ε₁ is negative for one polarisation and positive for another. But to count as hyperbolic it has to be larger in size than ε₂ in both, and no such range is 0.05 eV wide. Within that stretch it comes nearest at 1.06 eV, where ε is −3.9 + 6.0i across c and 2.1 + 3.3i along c."]}, "run_times": {"this_property": ["r²SCAN single point with independent-particle optics (15 atoms, 6×6×6 k-mesh, 208 bands, k·p interpolation between the k-points): 2.3 min on 4 vCPUs (AMD EPYC)."]}}